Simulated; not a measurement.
{"formula": "Tl2Pb3Br8", "space_group": "C2/m", "property": "spin–orbit splittings at the band edges", "method": {"name": "r²SCAN with spin–orbit coupling", "program": "dft", "known_error": "In our tests on 11 semiconductors with no atom heavier than tellurium, r²SCAN's split-off energies were typically 5% under the measured ones (in Carrier and Wei, arXiv:cond-mat/0403409), while its gaps are usually too narrow, and its spin splittings have had only one test against measurement (Sakano et al., arXiv:1205.3005)."}, "notes": ["The bands, and so the gap, were made self-consistent with spin–orbit coupling, with no atom moved.", "The crystal has an inversion, which with time reversal keeps every level twofold, so no band's spins are split.", "Coordinates of k are in the reciprocal axes of the conventional cell.", "The remaining notes are on the crystal's structure and ground state.", "Without spin–orbit coupling, the gap in r²SCAN+rVV10 of a halide of Tl or Pb is typically about 10% too narrow.", "With spin–orbit coupling a gap in r²SCAN+rVV10 is usually too narrow, so it needn't be nearer the real one than the gap without."], "structure": {"cell": {"a": 16.025, "b": 8.699, "c": 7.602, "beta": 108.37}, "sites": [["Tl", "4i", 0.2626, 0, 0.8338], ["Pb", "2a", 0, 0, 0], ["Pb", "4h", 0, 0.2594, 0.5], ["Br", "4i", 0.1146, 0, 0.4033], ["Br", "4i", 0.3807, 0, 0.5533], ["Br", "8j", 0.1125, 0.2423, 0.9024]], "relaxed_in": "r²SCAN+rVV10", "starting_structure": "a calculated one from the Open Quantum Materials Database"}, "values": {"r²SCAN_gap_without_the_coupling_eV": 3.03, "r²SCAN_gap_with_the_coupling_eV": 2.61, "valence_top_at": "Γ", "conduction_bottom_at": "zone-boundary point k = (1, 0, 0)", "valence_spin_splitting_meV": 0, "valence_spin_splitting_coefficient_α_eV_Å": 0, "conduction_spin_splitting_meV": 0, "conduction_spin_splitting_coefficient_α_eV_Å": 0}, "ground_state": {"method": "r²SCAN+rVV10", "program": "dft", "energy_above_hull_meV_per_atom": 69, "magnetic_order": "none"}, "notes_on_the_results": {"notes": ["Without the coupling, neither edge is a threefold level that lies clear of the other bands, so no split-off energy is given."]}, "run_times": {"this_property": ["r²SCAN single point, 2 runs (13 atoms): 13 s (24 k-points) and 33 s (84 k-points) on 4 vCPUs (Intel Xeon).", "r²SCAN single point with band energies (13 atoms, 24 k-points, bands at 65 k-points): 10 s on 16 vCPUs (AMD EPYC).", "r²SCAN single point with band energies (13 atoms, 24 k-points, bands at 10 k-points): 22 s on 4 vCPUs (Intel Xeon).", "r²SCAN+SOC single point with band energies (13 atoms, 24 k-points, with a search for the band edges over many further k-points): 20 s on 16 vCPUs (AMD EPYC).", "Together these used 13 vCPU-minutes."]}}